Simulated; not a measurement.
{"formula": "PbCrO4", "space_group": "P2_1/c", "property": "the gap and the moments in a hybrid functional", "method": {"name": "a hybrid functional, starting from the crystal as relaxed in r²SCAN", "program": "dft", "settings": {"hybrid": "r2SCAN0"}, "run_in": "r²SCAN0", "as_run": ["The DFT code calculated the crystal as relaxed in r²SCAN, with no atom moved, in r²SCAN0, which has 25% exact exchange at every range, with the rest of exchange and correlation from r²SCAN."], "in_general": "Bands and any moments are made self-consistent in the hybrid from the ground state's magnetic order, with atoms held and without spin–orbit coupling. The less a crystal screens, the more exact exchange it needs. In our tests against 125 nonmagnetic solids' measured gaps, HSE06 was mostly nearer where PBE0 gave under 5 eV, which averaged 0.5 too wide. PBE0 was nearer above. Beyond 6.5 eV both fell short. The DFT code gives the levels and the moments, and our own scripts find the band edges among them.", "caveats": ["Spin–orbit coupling, which is left out, may narrow this gap. In our tests on 186 insulators with lead, pooled over methods from PBE and r²SCAN to hybrids and G₀W₀, it took 0.3 eV off the gap in the median, and up to 1.4."]}, "notes": ["The DFT code calculated the crystal as relaxed in r²SCAN, with no atom moved, in r²SCAN0, which has 25% exact exchange at every range, with the rest of exchange and correlation from r²SCAN."], "structure": {"cell": {"a": 6.805, "b": 7.437, "c": 8.741, "beta": 127.18}, "sites": [["Pb", "4e", 0.1803, 0.1406, 0.2825], ["Cr", "4e", 0.3206, 0.6649, 0.2013], ["O", "4e", 0.1437, 0.6556, 0.6267], ["O", "4e", 0.1936, 0.509, 0.2486], ["O", "4e", 0.3472, 0.5995, 0.0333], ["O", "4e", 0.3983, 0.2113, 0.1125]], "relaxed_in": "r²SCAN", "starting_structure": "a measured one from the Crystallography Open Database"}, "values": {"band_gap_by_r²SCAN0_in_eV": 3.74}, "notes_on_the_results": {"notes": ["Band gap (r²SCAN0): 3.74 eV, indirect, from a point near k = (0.45, 0, −0.29) to the zone-boundary point k = (0.5, 0, 0). At their nearest, the two edges' k-points lie 0.30 Å⁻¹ apart. The least direct gap is 3.83 eV, at a point near k = (0.48, 0.01, −0.17). Spin–orbit coupling, which is left out, may narrow this gap. In our tests on 186 insulators with lead, pooled over methods from PBE and r²SCAN to hybrids and G₀W₀, it took 0.3 eV off the gap in the median, and up to 1.4. r²SCAN's own gap is 2.06 eV, and its least direct gap is 2.14 eV. Here k is in the reciprocal axes of the conventional cell."]}, "run_times": {"this_calculation": ["r²SCAN0 single point with band energies (24 atoms, 36 k-points, bands at 6 k-points): 4.6 min on 16 vCPUs (AMD EPYC)."]}}